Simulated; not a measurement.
{"formula": "AgCuAl2O4", "space_group": "P-6m2", "property": "point defect", "of": {"defect": "Cu on Al's site"}, "method": {"name": "HSE06 supercell at one k-point, with the atoms held where r²SCAN left them after a search in PBEsol, and corrected for its size", "program": "VASP 6.6.1, with our DFT code for the band gap and the permittivities, and pydefect 0.10.1 for the correction", "known_error": "This sort of defect wasn't checked systematically, but donors' levels deeper than 0.1 eV were 0.3 eV from measured ones on average, and anion vacancies' 0.5 eV."}, "notes": ["Charges from 0 to −4 were calculated, in a supercell of 96 atoms whose images lie 9.9 Å apart. There, at one mean-value k-point, away from Γ, VASP relaxed 14 defect structures with PBEsol, and then, with r²SCAN, the best at each charge that the defect held. A relaxation stops, often at its first step in the second functional, once it is predicted to gain under 4 meV more in the first or 8 meV in the second, and that gain is counted. One that runs out of steps may have up to 50 meV left. The size correction (after Kumagai and Oba) uses a static permittivity of 7.4 to 10.7 by axis.", "Each charge's spin was chosen in PBEsol, at a k-point that splits degenerate levels, so a higher one may be the true one. Only the nearest neighbours are listed, so longer bonds may be left out.", "The remaining notes are on the crystal's structure and ground state.", "r²SCAN binds monovalent Cu in oxides too weakly against divalent Cu and the metal, by about 0.1 eV for each Cu atom in our test against measurement. So it makes Cu₂O unstable against CuO and Cu, though the real one is stable.", "r²SCAN puts Cu's and Ag's filled d levels too high, so such a compound's gap is typically 0.8 to 1.5 eV too narrow, and can close."], "caution": "Some of these results are doubtful; see the notes after them.", "values": {"host_band_gap_eV": 2.34, "stable_charges": [0, -1], "further_charges_may_be_stable": true, "transition_levels": [{"charges": "0/-1", "above_valence_band_eV": 0.48, "below_conduction_band_eV": 1.86}]}, "structure": {"cell": {"a": 2.864, "c": 11.775}, "sites": [["Ag", "1a", 0, 0, 0], ["Cu", "1d", "1/3", "2/3", 0.5], ["Al", "2i", "2/3", "1/3", 0.2606], ["O", "2g", 0, 0, 0.1794], ["O", "2h", "1/3", "2/3", 0.3421]], "relaxed_in": "r²SCAN", "starting_structure": "a calculated one from the Open Quantum Materials Database"}, "ground_state": {"method": "r²SCAN", "program": "our DFT code", "energy_above_hull_meV_per_atom": 27, "magnetic_order": "none"}, "notes_on_the_results": {"notes": ["VASP then ran HSE06 on three of the defect's structures and on the perfect cell, with the atoms held. Those are the states that were stable in r²SCAN or might become so, and the hybrid hasn't tested any other charge. The valence-band top is the perfect cell's highest level, moved by r²SCAN's step from its k-point to the true top, and the gap of 2.3 eV is HSE06's by our DFT code.", "As the Fermi level rises through the gap, the defect's charge goes from 0 to −1. (0/−1) lies 0.48 eV above the valence-band top and 1.86 eV below the conduction-band bottom. No positive state was found to be stable in the gap.", "Counting from the valence-band top, the study from r²SCAN's energies, in the same gap, has (0/−1) at 1.27 eV.", "At a charge of −1, with one unpaired electron and 74% of the atoms' spin on one Cu, it has 6 O at 1.99 to 2.16 Å, where Al had 6 O at 1.91 Å. At a charge of 0, with two unpaired electrons and 47% of the atoms' spin on one Cu, it has 6 O at 2.00 Å, where Al had 6 O at 1.91 Å.", "Where Cu has a partly filled d or f shell, its levels are less sure, since its structures and spins are r²SCAN's, and a hybrid too can misplace such a shell. No run was made at a positive charge, since the search stops where PBEsol shows no level of the defect's own for more holes, so such a state isn't ruled out."]}, "run_times": {"this_property": ["Our DFT code, r²SCAN single point (8 atoms, 128 k-points): 7 s on 4 vCPUs (AMD EPYC).", "Our DFT code, HSE06 single point with band energies (8 atoms, 300 k-points, bands at 4 k-points): 55 s on 16 vCPUs (AMD EPYC).", "Our DFT code, r²SCAN single point with band energies (8 atoms, 300 k-points, bands at 4 k-points): 6 s on 4 vCPUs (AMD EPYC).", "Our DFT code, r²SCAN DFPT Γ-point phonons, permittivity and Born charges with their ground state (8 atoms, 300 k-points, further k-points of its own for the field's response): 18 s on 16 vCPUs (AMD EPYC).", "pydefect, finite-size charge corrections, 14 runs: 2 to 3 s each on 4 vCPUs (AMD EPYC), summing to 34 s.", "Its runs, timed or not, include those on the perfect crystal, and the semilocal search for the defect's structures."]}}